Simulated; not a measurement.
{"formula": "SrPtSn", "space_group": "C2/m", "property": "relaxed structure and formation energy", "method": {"name": "r²SCAN", "program": "our DFT code", "known_error": "On alloys and other crystals with few anions or none in our tests, it missed measured formation enthalpies by 0.05 eV per atom and volumes by 1.5% on average. Its competing phases and elements may have used any of our builds. Put on one zero, their energies agreed within 0.13 meV per atom in nine of ten, but about one magnetic run in fifty ended in another state."}, "notes": ["A learned potential took the relaxation's first steps, and DFT finished it. No distortion of lower symmetry was looked for, except any that an order of spins or orbitals brings, so the crystal may be unstable against one.", "The values with spin–orbit coupling rest on a further run, with no atom moved. All the others leave it out. In our tests on six compounds, our DFT code and VASP differed by 0.01 eV per atom on average in the coupling's effect on the formation energy.", "The hull is built from a list of measured and predicted phases of these elements, in the same method. Most of those were relaxed by a learned potential and then loosely by DFT, which in a few left the potential's cell as it was.", "In our tests the cohesive energies of 22 transition metals missed by 0.4 eV per atom on average, and a compound carries its elements' errors in proportion.", "The states at the Fermi level are averaged over about 0.1 eV.", "The formation energy is relative to fcc Sr (ferromagnetic in r²SCAN, unlike the real metal; the moments lower that metal by about 8 meV per Sr atom), fcc Pt and grey Sn.", "r²SCAN puts grey tin, the reference for Sn, about 0.1 eV per atom too far below white tin, the metal (against the real difference in Mehl et al., arXiv:2010.07168). So a metal's formation energy can be about 0.1 eV too high for each Sn atom, as our fit to measured intermetallics also finds, with a wide scatter. That changes its energy above the hull only where elemental Sn is a competing phase."], "values": {"formation_energy_eV_per_atom": -0.894, "energy_above_hull_meV_per_atom": 40, "cohesive_energy_eV_per_atom": 4.47, "band_gap_eV": 0.0, "states_at_fermi_level_per_eV_per_atom": 0.42, "unenhanced_sommerfeld_coefficient_mJ_per_K2_per_mol_of_atoms": 0.98, "density_g_per_cm3": 8.31, "volume_Å3_per_atom": 26.73, "magnetic_order": "none", "formation_energy_with_spin_orbit_eV_per_atom": -0.868, "band_gap_with_spin_orbit_eV": 0.0, "states_at_fermi_level_with_spin_orbit_per_eV_per_atom": 0.43, "dimensions_of_bonding": 3, "is_polar": false, "nearest_neighbours_Å": {"Pt–Sn": 2.64, "Sr–Pt": 3.01}, "neighbours": {"Sr": "5 Pt at 3.01 to 3.85 Å, 7 Sn at 3.50 to 3.79 Å and 1 Sr at 3.89 Å", "Pt": "3 Sn (2 at 2.64 and 1 at 2.75 Å), 2 Pt at 2.94 Å and 4 Sr (1 at 3.01, 1 at 3.11 and 2 at 3.45 Å)", "Sn": "3 Pt (2 at 2.64 and 1 at 2.75 Å), 1 Sn at 3.39 Å and 7 Sr at 3.50 to 3.79 Å"}, "lowest_mixture_of_other_formulas": [{"formula": "Sr3Pt2Sn2", "space_group": "Pbcm", "share_of_atoms": 0.583, "formation_energy_eV_per_atom": -0.925, "structure_is_from": "Alexandria"}, {"formula": "SrPt2Sn2", "space_group": "P2_1/m", "share_of_atoms": 0.417, "formation_energy_eV_per_atom": -0.862, "structure_is_from": "OQMD"}], "energy_above_that_mixture_meV_per_atom": 5}, "measured": ["Measured on SrSnPt (Pnma): volume 23.97 Å³/atom (diffraction)."], "structure": {"cell": {"a": 12.046, "b": 4.661, "c": 5.815, "beta": 100.73}, "sites": [["Sr", "4i", 0.1216, 0, 0.3215], ["Pt", "4i", 0.2024, 0, 0.8613], ["Sn", "4i", 0.4032, 0, 0.1775]], "relaxed_in": "r²SCAN", "before_relaxation": {"source": "a calculated one from the Alexandria database", "space_group": "C2/m", "cell": {"a": 12.052, "b": 4.704, "c": 5.845, "beta": 101.03}, "sites": [["Sr", "4i", 0.1222, 0, 0.3197], ["Pt", "4i", 0.2021, 0, 0.8586], ["Sn", "4i", 0.4049, 0, 0.1825]]}}, "notes_on_the_results": {"notes": ["The crystal lies 40 meV per atom above another structure of this formula, a measured one (COD 1535520) in space group Pnma. That structure has a formation energy of −0.934 eV per atom and 24.4 Å³ per atom, and is listed with 12 atoms in its primitive cell. On its own mesh of k-points, that structure's gap is zero in r²SCAN.", "No lower state came from starting with parallel spins."]}, "run_times": {"relaxation_and_ground_state": ["The learned potential PET-MAD, first guess at the structure, which DFT may not use (6 atoms): 11 s on 4 vCPUs (AMD EPYC).", "Our DFT code, r²SCAN single point, 5 runs (6 atoms): from 17 s (192 k-points, light settings) to 34 s (192 k-points, spin-polarised, light settings) on 4 vCPUs (Intel Xeon), summing to 2.1 min.", "Our DFT code, r²SCAN relaxation (6 atoms, 240 k-points, 6 steps): 10 s on 16 vCPUs (Intel Xeon).", "Our DFT code, r²SCAN single point with band energies (6 atoms, 320 k-points, bands at 404 k-points): 17 s on 16 vCPUs (Intel Xeon).", "Our DFT code, r²SCAN single point with density of states (6 atoms, 135 k-points, 1,080-point k-mesh for the density of states): 10 s on 16 vCPUs (Intel Xeon).", "Our DFT code, r²SCAN+SOC single point with density of states (6 atoms, 135 k-points, 1,080-point k-mesh for the density of states): 46 s on 16 vCPUs (Intel Xeon).", "Together these used 31 vCPU-minutes."]}}